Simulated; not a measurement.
{"series": "About 7.5 foreign atoms per nm² between Ru(0001) and RuAl(110)", "what_changes": "their element", "about": "These values are gathered from the members' own records, and the series may have further members that aren't given here. A pair of members is compared in the methods that have both. The methods disagree on it if two put it in opposite orders, each by more than any stated margin, and it's otherwise too close to tell if one is within that margin. Signs are counted likewise. A percentage is null where the mean size is within the margin. Agreement between methods doesn't show that they're right.", "quantities": [{"quantity": "the specific resistance at 300 K, in fΩ m²", "methods_and_checks": ["Landauer transmission at zero bias between perfect leads, by plane-wave DFT, with every method on one structure. The value is 1/G − (1/G₁ + 1/G₂)/2, where G₁ and G₂ are the ballistic conductances of the two leads alone. A join with foreign atoms is in the lowest form that was found with the conductors' faces free to rearrange, and not as a process would leave it. Leads of one conductor are aligned or twinned, so their clean join has no ordinary grain boundary and little or no resistance, whereas two conductors' has its own. Its values can differ twofold between nearly tied forms, or between repeats. This method missed its lab check. On sharp joins of 27 pairs of elemental metals, the main method differed from the resistances measured in cold, mostly sputtered multilayers by a factor of 1.8 on average, with 16 too high, and several off by over threefold. A magnet counted by a quarter of the sum of its two spins' resistances. Without the 4 pairs that mix most in those samples the mean factor was 1.6. Where two pairs' measurements differ by over 75%, it ordered them rightly 83% of the time. Through a layer of h-BN it was many orders of magnitude under the one measurement, whose transferred sheet may not have been in clean contact. We found no usable measurement for a conducting liner, a residue or a compound's join."], "members": [{"member": "C", "note": "It has 7.2 per nm². 15:8 cells of Ru:RuAl, with their closest rows 0° apart and strains of up to 2.0%. From the bottom up, the repeat's layers of atoms around the C are 15 Ru / 15 Ru / 2 C / 15 Ru / 5 C / 8 Al + 8 Ru / 8 Al + 8 Ru, with 2.1, 1.3, 0.9, 1.1, 1.3 and 2.2 Å between their mean heights. The plane there that the fewest bonds between the leads' atoms cross has 44% as many as in the lower crystal, counting a bond as fading from 2.72 to 3.04 Å. Other forms, in r²SCAN: 1.95 (0.03 J/m² higher) and 2.09 (0.03 J/m² higher).", "r²SCAN": 1.72, "PBEsol": 1.64, "LAK": 1.82}, {"member": "Cl", "note": "It has 7.2 per nm². 15:8 cells of Ru:RuAl, with their closest rows 0° apart and strains of up to 2.0%. From the bottom up, the repeat's layers of atoms around the Cl are 15 Ru / 15 Ru / 6 Ru + 4 Cl + 2 Al (over 1.0 Å) / 1 Cl / 6 Al + 4 Ru + 2 Cl / 8 Al + 8 Ru / 8 Al + 8 Ru, with 2.1, 2.2, 1.1, 1.2, 2.1 and 2.1 Å between their mean heights. The plane there that the fewest bonds between the leads' atoms cross has 33% as many as in the lower crystal, counting a bond as fading from 2.72 to 3.04 Å. Other forms, in r²SCAN: 2.85 (0.01 J/m² higher) and 2.75 (0.01 J/m² higher).", "r²SCAN": 2.7, "PBEsol": 2.54, "LAK": 2.89}, {"member": "F", "note": "It has 7.2 per nm². 15:8 cells of Ru:RuAl, with their closest rows 0° apart and strains of up to 2.0%. From the bottom up, the repeat's layers of atoms around the F are 15 Ru / 6 F + 6 Ru + 5 Al (over 1.2 Å) / 7 Al + 6 Ru + 1 F / 8 Al + 8 Ru, with 2.4, 2.0 and 2.1 Å between their mean heights. The plane there that the fewest bonds between the leads' atoms cross has 50% as many as in the lower crystal, counting a bond as fading from 2.72 to 3.04 Å. r²SCAN's resistance is with spin, and with moments of up to 0.4 μB at or near the join. Without spin the same structure has 1.97 fΩ m² (within 1%). PBEsol and LDA lost those moments, which may be an artefact of r²SCAN, so the value without spin is the one to compare across methods. In PBEsol and LDA: some or all of the moments that the run started with faded. The largest moment between the leads is 0.4 μB in r²SCAN, 0.0 μB in PBEsol and 0.0 μB in LDA. Other forms, in r²SCAN: 1.95 (0.01 J/m² higher) and 1.87 (0.02 J/m² higher).", "r²SCAN": 1.95, "PBEsol": 1.88, "LDA": 1.87}, {"member": "N", "note": "It has 7.2 per nm². 15:8 cells of Ru:RuAl, with their closest rows 0° apart and strains of up to 2.0%. From the bottom up, the repeat's layers of atoms around the N are 15 Ru / 15 Ru / 6 N / 7 Al + 7 Ru / 1 N / 8 Al + 8 Ru / 8 Al + 8 Ru, with 2.1, 1.2, 1.2, 1.0, 1.2 and 2.1 Å between their mean heights. The plane there that the fewest bonds between the leads' atoms cross has 51% as many as in the lower crystal, counting a bond as fading from 2.72 to 3.04 Å. Other forms, in r²SCAN: 1.53 (0.04 J/m² higher) and 1.65 (0.04 J/m² higher).", "r²SCAN": 1.67, "PBEsol": 1.58, "LAK": 1.77}, {"member": "O", "note": "It has 7.2 per nm². 15:8 cells of Ru:RuAl, with their closest rows 0° apart and strains of up to 2.0%. From the bottom up, the repeat's layers of atoms around the O are 15 Ru / 7 Al + 7 O + 7 Ru (over 1.4 Å) / 8 Al + 8 Ru / 8 Al + 8 Ru, with 2.4, 2.2 and 2.1 Å between their mean heights. The plane there that the fewest bonds between the leads' atoms cross has 36% as many as in the lower crystal, counting a bond as fading from 2.72 to 3.04 Å. r²SCAN's resistance is with spin, and with moments of up to 0.5 μB at or near the join. Without spin the same structure has 1.72 fΩ m² (5% less). PBEsol and LDA lost those moments, which may be an artefact of r²SCAN, so the value without spin is the one to compare across methods. In PBEsol and LDA: some or all of the moments that the run started with faded. The largest moment between the leads is 0.5 μB in r²SCAN, 0.0 μB in PBEsol and 0.0 μB in LDA. Other forms, in r²SCAN: 1.72 (0.03 J/m² higher, and with no moments) and 1.75 (0.04 J/m² higher).", "r²SCAN": 1.82, "PBEsol": 1.61, "LDA": 1.6}], "agreement": {"margin": 0.02, "all methods": {"on_each_member's_sign": {"agree": 5, "disagree": 0}, "on_each_pair's_order": {"agree": 9, "disagree": 1}}, "PBEsol against r²SCAN": {"on_each_member's_sign": {"agree": 5, "disagree": 0}, "on_each_pair's_order": {"agree": 9, "disagree": 1}, "mean_difference": -0.122, "mean_absolute_difference_as_percent_of_the_mean_size": 6.2, "mean_absolute_difference_in_changes_between_members_as_percent_of_their_mean_size": 15.7}, "LAK against r²SCAN": {"on_each_member's_sign": {"agree": 3, "disagree": 0}, "on_each_pair's_order": {"agree": 3, "disagree": 0}, "mean_difference": 0.13, "mean_absolute_difference_as_percent_of_the_mean_size": 6.4, "mean_absolute_difference_in_changes_between_members_as_percent_of_their_mean_size": 8.7}, "LDA against r²SCAN": {"on_each_member's_sign": {"agree": 2, "disagree": 0}, "on_each_pair's_order": {"agree": 1, "disagree": 0}, "mean_difference": -0.15, "mean_absolute_difference_as_percent_of_the_mean_size": 8.0, "mean_absolute_difference_in_changes_between_members_as_percent_of_their_mean_size": 107.7}}}, {"quantity": "the least work of separation that was found, with the foreign atoms free to take either face, in J/m²", "methods_and_checks": ["Plane-wave DFT, at 0 K, with the other methods as single points. A join with foreign atoms is in the lowest form that was found with the conductors' faces free to rearrange, and not as a process would leave it. Leads of one conductor are aligned or twinned, so their clean join has no ordinary grain boundary and little or no resistance, whereas two conductors' has its own. Its values can differ twofold between nearly tied forms, or between repeats. The work of separation is the least that was found for a cut at the join, with the foreign atoms free to take any place on either face, so a fast crack may need more. The leads' atoms only relax after each such move, though that can rebuild a face. None comes from or goes to the bulk on parting, so the faces keep any vacancies of the join. Works of adhesion missed our lab check, on 12 similar pairs, nearly all with Cu. Clean cells at 0 K differed from the measurements, most of which were made hot, by 99% of their size on average (10 too high)."], "members": [{"member": "C", "note": "It has 7.2 per nm². 15:8 cells of Ru:RuAl, with their closest rows 0° apart and strains of up to 2.0%. From the bottom up, the repeat's layers of atoms around the C are 15 Ru / 15 Ru / 2 C / 15 Ru / 5 C / 8 Al + 8 Ru / 8 Al + 8 Ru, with 2.1, 1.3, 0.9, 1.1, 1.3 and 2.2 Å between their mean heights. The plane there that the fewest bonds between the leads' atoms cross has 44% as many as in the lower crystal, counting a bond as fading from 2.72 to 3.04 Å.", "r²SCAN": 3.8, "PBEsol": 4.21, "RPBE": 3.14}, {"member": "Cl", "note": "It has 7.2 per nm². 15:8 cells of Ru:RuAl, with their closest rows 0° apart and strains of up to 2.0%. From the bottom up, the repeat's layers of atoms around the Cl are 15 Ru / 15 Ru / 6 Ru + 4 Cl + 2 Al (over 1.0 Å) / 1 Cl / 6 Al + 4 Ru + 2 Cl / 8 Al + 8 Ru / 8 Al + 8 Ru, with 2.1, 2.2, 1.1, 1.2, 2.1 and 2.1 Å between their mean heights. The plane there that the fewest bonds between the leads' atoms cross has 33% as many as in the lower crystal, counting a bond as fading from 2.72 to 3.04 Å. On parting, 1 Ru of the leads moved by over 1 Å (up to 2.6), and the work includes whatever that rebuilding gains.", "r²SCAN": 1.89, "PBEsol": 2.05, "RPBE": 1.32}, {"member": "F", "note": "It has 7.2 per nm². 15:8 cells of Ru:RuAl, with their closest rows 0° apart and strains of up to 2.0%. From the bottom up, the repeat's layers of atoms around the F are 15 Ru / 6 F + 6 Ru + 5 Al (over 1.2 Å) / 7 Al + 6 Ru + 1 F / 8 Al + 8 Ru, with 2.4, 2.0 and 2.1 Å between their mean heights. The plane there that the fewest bonds between the leads' atoms cross has 50% as many as in the lower crystal, counting a bond as fading from 2.72 to 3.04 Å. On parting, 2 Al of the leads moved by over 1 Å (up to 3.0), and the work includes whatever that rebuilding gains.", "r²SCAN": 2.65, "PBEsol": 2.74, "RPBE": 1.97}, {"member": "N", "note": "It has 7.2 per nm². 15:8 cells of Ru:RuAl, with their closest rows 0° apart and strains of up to 2.0%. From the bottom up, the repeat's layers of atoms around the N are 15 Ru / 15 Ru / 6 N / 7 Al + 7 Ru / 1 N / 8 Al + 8 Ru / 8 Al + 8 Ru, with 2.1, 1.2, 1.2, 1.0, 1.2 and 2.1 Å between their mean heights. The plane there that the fewest bonds between the leads' atoms cross has 51% as many as in the lower crystal, counting a bond as fading from 2.72 to 3.04 Å.", "r²SCAN": 3.15, "PBEsol": 3.45, "RPBE": 2.39}, {"member": "O", "note": "It has 7.2 per nm². 15:8 cells of Ru:RuAl, with their closest rows 0° apart and strains of up to 2.0%. From the bottom up, the repeat's layers of atoms around the O are 15 Ru / 7 Al + 7 O + 7 Ru (over 1.4 Å) / 8 Al + 8 Ru / 8 Al + 8 Ru, with 2.4, 2.2 and 2.1 Å between their mean heights. The plane there that the fewest bonds between the leads' atoms cross has 36% as many as in the lower crystal, counting a bond as fading from 2.72 to 3.04 Å. On parting, 1 Al of the leads moved by over 1 Å (up to 3.5), and the work includes whatever that rebuilding gains.", "r²SCAN": 2.42, "PBEsol": 2.67, "RPBE": 1.8}], "agreement": {"margin": 0.05, "all methods": {"on_each_member's_sign": {"agree": 5, "disagree": 0}, "on_each_pair's_order": {"agree": 10, "disagree": 0}}, "PBEsol against r²SCAN": {"on_each_member's_sign": {"agree": 5, "disagree": 0}, "on_each_pair's_order": {"agree": 10, "disagree": 0}, "mean_difference": 0.242, "mean_absolute_difference_as_percent_of_the_mean_size": 8.7, "mean_absolute_difference_in_changes_between_members_as_percent_of_their_mean_size": 17.1}, "RPBE against r²SCAN": {"on_each_member's_sign": {"agree": 5, "disagree": 0}, "on_each_pair's_order": {"agree": 10, "disagree": 0}, "mean_difference": -0.658, "mean_absolute_difference_as_percent_of_the_mean_size": 23.7, "mean_absolute_difference_in_changes_between_members_as_percent_of_their_mean_size": 9.7}}}]}